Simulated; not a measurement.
{"formula": "SrMnAl9", "space_group": "P6_3/mmc", "property": "electric field gradients and quadrupole couplings", "method": {"name": "r²SCAN", "program": "dft", "known_error": "In our tests on 74 crystals, none a known magnet or with a U, 83 quadrupole couplings lay typically 10% from the measured ones, but small ones can be far off, and in four salts with nearly degenerate d orbitals Fe's Mössbauer splittings were mostly 1.6 to 3 times too large."}, "notes": ["The gradients are for atoms at rest. Vzz is the tensor's principal value of largest size. A coupling is the size of eQVzz/h, for the isotope's tabulated quadrupole moment Q (Stone, IAEA, INDC(NDS)-0833, 2021). A site's number counts its element's sites in the structure's order.", "The remaining notes are on the crystal's structure and ground state.", "r²SCAN can give a metal moments that are too large, or that the real one lacks, and can choose the wrong order."], "caution": "Some of these results are doubtful; see the notes after them.", "structure": {"cell": {"a": 7.443, "c": 8.356}, "sites": [["Sr", "2b", 0, 0, 0.25], ["Mn", "2c", "1/3", "2/3", 0.25], ["Al", "6h", 0.5283, 0.0566, 0.25], ["Al", "12k", 0.2099, 0.4198, 0.0207]], "relaxed_in": "r²SCAN", "starting_structure": "a guess, made by putting other elements into a known structure and scaling its cell"}, "values": {"sites": {"Sr": {"Vzz_1e21_V_per_m2": -1.87, "asymmetry": 0.0, "isotope": "87Sr", "quadrupole_coupling_size_MHz": 13.8, "highest_NQR_line_MHz": 2.3}, "Mn": {"Vzz_1e21_V_per_m2": -2.48, "asymmetry": 0.0, "isotope": "55Mn", "quadrupole_coupling_size_MHz": 19.8, "highest_NQR_line_MHz": 5.94}, "Al1": {"Vzz_1e21_V_per_m2": -1.88, "asymmetry": 0.95, "Vzz_axis": "towards a neighbouring Mn", "isotope": "27Al", "quadrupole_coupling_size_MHz": 6.66, "highest_NQR_line_MHz": 1.78}, "Al2": {"Vzz_1e21_V_per_m2": -2.65, "asymmetry": 0.27, "Vzz_axis": "towards a neighbouring Mn", "isotope": "27Al", "quadrupole_coupling_size_MHz": 9.4, "highest_NQR_line_MHz": 2.78}}}, "ground_state": {"method": "r²SCAN", "program": "dft", "energy_above_hull_meV_per_atom": 52, "magnetic_order": "antiferromagnetic"}, "notes_on_the_results": {"notes": ["By Löwdin's projections, Al1's p orbital along the axis of Vzz holds 0.75 electrons, and the two across it 0.65 each on average; Al2's p orbital along the axis of Vzz holds 0.81 electrons, and the two across it 0.68 each on average. These counts move charge from anions to cations, so they compare only between sites with like neighbours, and to about 0.03 electron. In our tests an imbalance of under 0.2 electron followed the gradient poorly.", "At Sr and Mn, a coarser mesh of k-points may change the gradient by up to a quarter, or by 0.04 × 10²¹ V/m² where it is small.", "The gradients are those of the magnetic state, whose order, uneven filling of the orbitals or slight distortion can give a site a gradient or an asymmetry that the structure's symmetry forbids. Where it makes a site's atoms differ, the largest is given. Vzz runs from −2.65 to −1.91 at Al2. An NQR line leaves out the hyperfine field of that order, which would split it.", "Where the asymmetry is near 1, Vzz's sign and axis say little.", "The remaining notes are on the crystal's structure and ground state.", "In its magnetic order, a distortion shifts atoms by up to 0.07 Å, which is averaged out in the structure that is given."]}, "run_times": {"this_property": ["r²SCAN single point with electric field gradients, 2 runs (44 atoms, spin-polarised): 40 s (144 k-points) and 53 s (72 k-points) on 16 vCPUs (AMD EPYC).", "r²SCAN single point (44 atoms, 144 k-points, spin-polarised): 97 s on 16 vCPUs (AMD EPYC).", "Together these used 51 vCPU-minutes."]}}